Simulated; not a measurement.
{"reaction": "[Sn(H₂O)₅]²⁺ + C₂H₄O₇P₂⁴⁻ ⇌ [Sn(C₂H₄O₇P₂)(H₂O)₂]²⁻ + 3 H₂O", "what": "Binding of C₂H₄O₇P₂⁴⁻, to give Sn(II) with 1 × 1-hydroxyethane-1,1-diphosphonate, at a net charge of −2", "ligand": {"name": "1-hydroxyethane-1,1-diphosphonate", "as_a_neutral_molecule": "C₂H₈O₇P₂", "SMILES_without_its_movable_protons,_and_with_its_donors_numbered": "[O-:1]P([O-:2])(=[O:3])C(C)([O-:7])P([O-:4])([O-:5])=[O:6]"}, "about": "An equilibrium in water at 25 °C and infinite dilution, of the sort that decides what wet etches, cleans and polishes dissolve and keep in solution. A complex here has one central atom, and is given in its lowest form found, with whatever number of bound waters that has. Ions and ligands are crossed to fill series, so many of these species would really precipitate, polymerise or react further, or form too slowly to be seen, and none of that is considered.", "series": ["Binding of C₂H₄O₇P₂⁴⁻, to give M(II) with 1 × 1-hydroxyethane-1,1-diphosphonate, at a net charge of −2", "Binding of L, with a charge of −4, to give Sn(II) with 1 × L, at a net charge of −2", "Binding of C₂H₄O₇P₂⁴⁻, to give Sn(II) with n × 1-hydroxyethane-1,1-diphosphonate, at a net charge of +2 − 4n"], "method": {"solvent": "There are two models of the water, both inside a continuum. The fuller one gives each solute 12 explicit outer waters, beyond any that are bound to its centre. The other has no outer waters. The continuum has no hydrogen bonds, and hydrates small or highly charged ions too weakly, so without outer waters a reaction that neutralises charge is often too favourable by many powers of ten.", "structures": "The learned potential OrbMol-v2, with a cheap continuum and corrections from DFT, searched the number of bound waters, the donors, the protons' places, the shape and the conformation. The lowest forms were then relaxed in B3LYP-D4 by PySCF, in C-PCM water with SMD's radii, with def2-SVP on H to F, def2-TZVP on heavier atoms (less the main groups' f functions), and diffuse functions on N, chalcogens and halogens. They were ranked by their free energy in ωB97M-V, the main method, less 8 kJ/mol for each bound water, which is our estimate of its gain from outer waters. The lowest was given outer waters, as were any close second and any likely form with one or two more bound waters, which may last only among outer ones. The lowest of those was then taken, by that method and the potential's vibrations, or by DFT's own where those were in doubt. It's used in every method. The model with no outer waters uses the form from which that cluster was begun, which needn't be its own lowest. Except under its clusters, a species is described below as it is with no outer waters.", "outer_waters": "The learned potential searched about 250 arrangements of the outer waters on that form, and B3LYP-D4 relaxed the whole of the likeliest cluster in which the solute keeps its protons and ligands. Its vibrations are from one-sided differences of DFT's forces, less the potential's estimate of their anharmonic error. A solute X has the chemical potential of X(H₂O)₁₂, less that of (H₂O)₁₂ at a twelfth of the liquid's concentration. One minimum so stands for the liquid's many arrangements. Bound waters may come off as it relaxes, which leaves more than 12 outer ones, and those further ones are subtracted at water's own chemical potential. The solute's conformation isn't searched again among the waters, so it may keep an inner hydrogen bond that they would really open. A free ligand, or an ion with only water's ligands, usually has the mean of two or three independent searches. Any CCSD(T) value with outer waters is ωB97M-V's, plus what CCSD(T) changes in the reaction without them, in which each proton is for this counted as H₃O⁺ less H₂O. There is none if a species has another form among the waters.", "free_energies": "All methods share the terms for nuclear motion: a rigid rotor with B3LYP-D4's unscaled harmonic vibrations, from differences of its forces, with Grimme's free-rotor entropy for modes under about 100 cm⁻¹. Small imaginary wavenumbers, which waters' nearly free turns often give, count as real. The terms include the spin's multiplicity and the symmetry number, which for a complex and its clusters is that of its donors on the nearest ideal polyhedron, halved if it's chiral and its ligand isn't. A linear complex has the whole molecule's, if that is larger. Other forms, conformers and orbital degeneracy aren't counted. Solutes are at 1 mol/L, and water is the pure liquid.", "further_searches": "The outer waters of [Sn(H₂O)₅]²⁺ were searched three more times than usual, since its first result was in doubt, and it has the mean of the clusters that are given below.", "energies": "Final energies are single points by PySCF, in the def2-TZVPD basis with density fitting, in SMD's continuum of water at 25 °C, with SMD18's radii for Br and I and at least 2 Å for each metal. Elements past Kr have def2's scalar-relativistic core potentials, and there is no other relativity, no spin–orbit coupling and no counterpoise correction. The second continuum is C-PCM, with 1.2 times the van der Waals radii (1.32 Å for H, and at least 2.4 Å for metals) and no surface tensions. The values in a vacuum are on the same structures. There most ions with two or more negative charges don't bind their last electrons, which only the basis holds in.", "water": "With outer waters, a water molecule's chemical potential is the step from (H₂O)₁₂ to (H₂O)₁₃, by the means of about 16 searches of each. Without them, it's that of one molecule in the continuum, at 55.34 mol/L.", "properties": "Charges, spins and Wiberg's bond orders are of ωB97M-V's orbitals in SMD, in intrinsic atomic orbitals that are built on the free atoms' Hartree–Fock orbitals. The frontier levels are that calculation's too, where the lowest empty one is often a diffuse state, and the dipole is about the centre of mass.", "tests": "Of 464 species that were searched again with twice the starts, 13 came out over 14 kJ/mol lower with outer waters, which is 2.5 powers of ten in a constant, and 13 as much higher. The largest fall was 25 kJ/mol. Of 925 searches of outer waters on ions that had several, 1 ended over 25 kJ/mol above their middle one, or the lower of two. Such a stray is left out, but wouldn't be noticed in a complex with a ligand, which nearly always has only one. In 189 reactions with no outer waters, ωB97M-V/def2-QZVPPD was 2.9 kJ/mol from the main method on average (4.2% of their free energies' mean size). In 189 reactions with no outer waters, ωB97M-V by Psi4 was 0.9 kJ/mol from the main method on average (1.3% of their free energies' mean size).", "runs": "The runs below include those on rival forms, whose warnings needn't apply to the forms that are used."}, "results": [{"model": "with 12 outer waters", "equation": "[Sn(H₂O)₅]²⁺ + C₂H₄O₇P₂⁴⁻ ⇌ [Sn(C₂H₄O₇P₂)(H₂O)₂]²⁻ + 3 H₂O", "known_error": "Against 553 binding constants that were measured, or follow from measured constants, ωB97M-V's values with 12 outer waters were 2.5 powers of ten off on average (50% of their mean size), with a mean error of +1.8. The other methods' average misses were: PBE0-D3(BJ) 3.3, r²SCAN-D4 2.9, CCSD(T) 2.5 (on 131). Between like-charged cases that differ only in the ion or the ligand, the 2741 changes were off by 67% of their measured mean size, and 92% of the 1754 of a power of ten or more had the right sign. Within one oxidation state, the 2708 changes were off by 67% of their measured mean size, and 92% of the 1736 of a power of ten or more had the right sign. The check of ωB97M-V, whose marks were 2 powers of ten, 50% and 85%, was missed. For the 172 with a ligand that we class, like this one, as binding by two donors, the mean error was +2.3, with a standard deviation of 1.8. For the 20 with this case's charges, the mean error was +9.3, with a standard deviation of 4.6. For the 15 with this ion, the mean error was +0.1, with a standard deviation of 3.9. For the 5 with this ligand, the mean error was +2.5, with a standard deviation of 1.8.", "scatter": "Independent searches of one solute's outer waters scatter by about 6 kJ/mol, which here is a standard deviation of about 1.3 in the value.", "log₁₀ K of binding": {"ωB97M-V": 22.9, "PBE0-D3(BJ)": 23.6, "r²SCAN-D4": 22.4}, "agreement": "The 3 methods agree in sign, and span 1.2, or 5% of ωB97M-V's value. They share the structures and the model of the water, whose errors aren't in that spread."}, {"model": "with no outer waters", "equation": "[Sn(H₂O)₅]²⁺ + C₂H₄O₇P₂⁴⁻ ⇌ [Sn(C₂H₄O₇P₂)(H₂O)₂]²⁻ + 3 H₂O", "known_error": "Against 553 binding constants that were measured, or follow from measured constants, ωB97M-V's values with no outer waters were 9.3 powers of ten off on average (185% of their mean size), with a mean error of +9.3. The other methods' average misses were: PBE0-D3(BJ) 10.0, r²SCAN-D4 10.1, LC-ωPBE-D3(BJ) 10.4, CCSD(T) 9.1 (on 188). Between like-charged cases that differ only in the ion or the ligand, the 2741 changes were off by 121% of their measured mean size, and 93% of the 1754 of a power of ten or more had the right sign. Within one oxidation state, the 2708 changes were off by 120% of their measured mean size, and 93% of the 1736 of a power of ten or more had the right sign. The check of ωB97M-V, whose marks were 2 powers of ten, 50% and 85%, was missed. For the 172 with a ligand that we class, like this one, as binding by two donors, the mean error was +9.8, with a standard deviation of 4.6. For the 20 with this case's charges, the mean error was +22.1, with a standard deviation of 4.2. For the 15 with this ion, the mean error was +10.8, with a standard deviation of 7.8. For the 5 with this ligand, the mean error was +17.5, with a standard deviation of 4.3.", "log₁₀ K of binding": {"ωB97M-V": 40.5, "PBE0-D3(BJ)": 42.6, "r²SCAN-D4": 41.8, "LC-ωPBE-D3(BJ)": 43.1}, "agreement": "The 4 methods agree in sign, and span 2.6, or 6% of ωB97M-V's value. They share the structures and the model of the water, whose errors aren't in that spread.", "in_another_continuum": {"ωB97M-V in C-PCM": 61.2}}], "free_energy's_parts_kJ_per_mol": {"ωB97M-V energy in a vacuum": -3306.2, "ωB97M-V SMD solvation": 3090.7, "B3LYP-D4 nuclear motion, with spin and symmetry": -15.7, "total with no outer waters": -231.2, "ωB97M-V change to the model with outer waters": 100.5, "total with 12 outer waters": -130.7}, "species": [{"species": "[Sn(H₂O)₅]²⁺", "spin": "singlet", "coordination_number": 5, "shape": "irregular, and nearest to square pyramidal", "bonds_to_the_centre": [{"donor": "H₂O", "B3LYP-D4_lengths_Å": [2.319, 2.481, 2.482, 2.491, 2.507], "ωB97M-V_bond_orders": [0.33, 0.26, 0.25, 0.25, 0.25]}], "ωB97M-V_charges_e": {"Sn": 1.26, "H₂O, on average": 0.15}, "most_positive_proton": {"on": "O", "ωB97M-V_charge_e": 0.44, "B3LYP-D4_bond_length_Å": 0.973}, "ωB97M-V_levels_eV": {"highest filled": -10.221, "lowest empty": 0.489}, "ωB97M-V_dipole_D": 5.11, "ωB97M-V_SMD_solvation_energy_kJ_per_mol": -917.5, "B3LYP-D4_zero_point_energy_kJ_per_mol": 315.7, "symmetry_number": 4, "searched": {"relaxations by the learned potential": 264, "constitutions ranked by DFT": 10, "forms that DFT began to relax": 6}, "other_forms": [{"form": "[Sn(H₂O)₆]²⁺", "spin": "singlet", "shape": "pentagonal pyramidal", "donors": {"H₂O": 6}, "free_energy_above_it_with_no_outer_waters_kJ_per_mol": {"ωB97M-V": 6.6, "PBE0-D3(BJ)": 8.4, "r²SCAN-D4": 5.4, "LC-ωPBE-D3(BJ)": 10.0}}, {"form": "[Sn(H₂O)₄]²⁺", "spin": "singlet", "shape": "seesaw", "donors": {"H₂O": 4}, "free_energy_above_it_with_no_outer_waters_kJ_per_mol": {"ωB97M-V": 3.4, "PBE0-D3(BJ)": 4.0, "r²SCAN-D4": 6.8, "LC-ωPBE-D3(BJ)": -0.4}}], "forms_compared_with_outer_waters": {"about": "Each is from its own search, and as DFT left it. Their free energies are by ωB97M-V and the learned potential's vibrations, and are unsure by about 10 kJ/mol. ", "forms": [{"form": "[Sn(H₂O)₅]²⁺", "spin": "singlet", "shape": "square pyramidal", "donors": {"H₂O": 5}, "free_energy_kJ_per_mol": 0}, {"form": "[Sn(H₂O)₆]²⁺", "spin": "singlet", "shape": "pentagonal pyramidal", "donors": {"H₂O": 6}}]}, "its_clusters_with_outer_waters": [{"hydrogen_bonds_given_to_the_outer_waters": 8, "hydrogen_bonds_taken_from_them": 2, "ωB97M-V_charge_on_them_e": 0.56, "B3LYP-D4_bonds_to_the_centre_Å": {"H₂O": [2.218, 2.295, 2.387, 2.653, 2.821]}, "ωB97M-V_chemical_potential_less_that_with_no_outer_waters_kJ_per_mol": -32.2}, {"hydrogen_bonds_given_to_the_outer_waters": 9, "hydrogen_bonds_taken_from_them": 3, "ωB97M-V_charge_on_them_e": 0.55, "B3LYP-D4_bonds_to_the_centre_Å": {"H₂O": [2.281, 2.332, 2.442, 2.587, 2.758]}, "ωB97M-V_chemical_potential_less_that_with_no_outer_waters_kJ_per_mol": -6.0}, {"hydrogen_bonds_given_to_the_outer_waters": 9, "hydrogen_bonds_taken_from_them": 2, "ωB97M-V_charge_on_them_e": 0.58, "B3LYP-D4_bonds_to_the_centre_Å": {"H₂O": [2.224, 2.322, 2.39, 2.698, 2.752]}, "ωB97M-V_chemical_potential_less_that_with_no_outer_waters_kJ_per_mol": -17.1}, {"hydrogen_bonds_given_to_the_outer_waters": 10, "hydrogen_bonds_taken_from_them": 2, "ωB97M-V_charge_on_them_e": 0.6, "B3LYP-D4_bonds_to_the_centre_Å": {"H₂O": [2.259, 2.321, 2.441, 2.565, 2.777]}, "ωB97M-V_chemical_potential_less_that_with_no_outer_waters_kJ_per_mol": -20.9}, {"hydrogen_bonds_given_to_the_outer_waters": 10, "hydrogen_bonds_taken_from_them": 2, "ωB97M-V_charge_on_them_e": 0.63, "B3LYP-D4_bonds_to_the_centre_Å": {"H₂O": [2.229, 2.364, 2.514, 2.525, 2.742]}, "ωB97M-V_chemical_potential_less_that_with_no_outer_waters_kJ_per_mol": -21.6}]}, {"species": "C₂H₄O₇P₂⁴⁻", "spin": "singlet", "the_ligands'_movable_protons_are_on": {"alcohol O": 1}, "most_positive_proton": {"on": "O", "ωB97M-V_charge_e": 0.375, "B3LYP-D4_bond_length_Å": 0.977}, "ωB97M-V_most_negative_donor's_charge_e": -1.23, "ωB97M-V_levels_eV": {"highest filled": -8.536, "lowest empty": 1.24}, "ωB97M-V_dipole_D": 9.44, "ωB97M-V_SMD_solvation_energy_kJ_per_mol": -3119.6, "B3LYP-D4_zero_point_energy_kJ_per_mol": 216.3, "symmetry_number": 1, "searched": {"relaxations by the learned potential": 264, "constitutions ranked by DFT": 2, "forms that DFT began to relax": 5}, "its_clusters_with_outer_waters": [{"hydrogen_bonds_given_to_the_outer_waters": 0, "hydrogen_bonds_taken_from_them": 15, "ωB97M-V_charge_on_them_e": -1.2, "ωB97M-V_chemical_potential_less_that_with_no_outer_waters_kJ_per_mol": -110.8}, {"hydrogen_bonds_given_to_the_outer_waters": 0, "hydrogen_bonds_taken_from_them": 14, "ωB97M-V_charge_on_them_e": -1.15, "ωB97M-V_chemical_potential_less_that_with_no_outer_waters_kJ_per_mol": -105.7}, {"hydrogen_bonds_given_to_the_outer_waters": 0, "hydrogen_bonds_taken_from_them": 15, "ωB97M-V_charge_on_them_e": -1.21, "ωB97M-V_chemical_potential_less_that_with_no_outer_waters_kJ_per_mol": -111.9}]}, {"species": "[Sn(C₂H₄O₇P₂)(H₂O)₂]²⁻", "spin": "singlet", "coordination_number": 4, "shape": "distorted seesaw", "opposite_each_other": ["H₂O and H₂O"], "bonds_to_the_centre": [{"donor": "phosphoryl O of C₂H₄O₇P₂", "B3LYP-D4_lengths_Å": [2.135, 2.135], "ωB97M-V_bond_orders": [0.5, 0.51]}, {"donor": "H₂O", "B3LYP-D4_lengths_Å": [2.478, 2.553], "ωB97M-V_bond_orders": [0.25, 0.22]}], "ωB97M-V_charges_e": {"Sn": 1.09, "C₂H₄O₇P₂": -3.13, "H₂O, on average": 0.02}, "the_ligands'_movable_protons_are_on": {"alcohol O": 1}, "most_positive_proton": {"on": "O", "ωB97M-V_charge_e": 0.41, "B3LYP-D4_bond_length_Å": 0.97}, "ωB97M-V_levels_eV": {"highest filled": -9.143, "lowest empty": 0.934}, "ωB97M-V_dipole_D": 17.89, "ωB97M-V_SMD_solvation_energy_kJ_per_mol": -854.0, "B3LYP-D4_zero_point_energy_kJ_per_mol": 352.1, "symmetry_number": 2, "searched": {"relaxations by the learned potential": 308, "constitutions ranked by DFT": 32, "forms that DFT began to relax": 9}, "other_forms": [{"form": "[Sn(C₂H₄O₇P₂)]²⁻", "spin": "singlet", "shape": "trigonal pyramidal", "donors": {"phosphoryl O of C₂H₄O₇P₂": 2, "alcohol O of C₂H₄O₇P₂": 1}, "the_ligands'_movable_protons_are_on": {"phosphoryl O": 1}, "free_energy_above_it_with_no_outer_waters_kJ_per_mol": {"ωB97M-V": -15.9, "PBE0-D3(BJ)": -15.8, "r²SCAN-D4": -10.3, "LC-ωPBE-D3(BJ)": -20.3}}, {"form": "[Sn(C₂H₅O₇P₂)(OH)]²⁻", "spin": "singlet", "shape": "trigonal pyramidal", "donors": {"phosphoryl O of C₂H₅O₇P₂": 2, "OH": 1}, "the_ligands'_movable_protons_are_on": {"phosphoryl O": 1, "alcohol O": 1}, "free_energy_above_it_with_no_outer_waters_kJ_per_mol": {"ωB97M-V": -5.8, "PBE0-D3(BJ)": -3.9, "r²SCAN-D4": -3.2, "LC-ωPBE-D3(BJ)": -7.8}}], "B3LYP-D4_harmonic_wavenumbers_cm⁻¹": "39 74 89 117 144 148 165 188 201 210 228 237 249 256 265 283 289 303 340 350 397 417 442 454 468 486 497 523 534 546 563 581 633 787 881 900 940 953 984 1004 1023 1069 1096 1115 1131 1146 1349 1375 1435 1442 1582 1600 2841 3035 3053 3115 3139 3567 3797 3798", "B3LYP-D4_atoms_Å": "Sn 0.000 0.000 0.000; O -0.735 1.882 0.690; P -0.979 3.244 -0.043; O 0.345 3.746 -0.638; O -1.687 4.203 0.877; C -2.026 2.920 -1.583; C -3.253 3.837 -1.612; O -1.200 3.218 -2.734; P -2.563 1.155 -1.777; O -1.244 0.298 -1.710; O -3.200 1.010 -3.139; O -3.474 0.813 -0.597; H -2.944 4.891 -1.545; H -3.805 3.696 -2.554; H -3.933 3.623 -0.776; O -2.141 -0.618 1.083; O 1.621 1.523 -1.254; H -2.774 -0.100 0.479; H 1.534 1.377 -2.209; H -0.359 3.563 -2.370; H -2.352 -1.556 0.950; H 1.228 2.433 -1.086", "forms_compared_with_outer_waters": {"about": "Each is from its own search, and as DFT left it. Their free energies are by ωB97M-V and the learned potential's vibrations, and are unsure by about 10 kJ/mol. ", "forms": [{"form": "[Sn(C₂H₄O₇P₂)(H₂O)₂]²⁻", "spin": "singlet", "shape": "seesaw", "donors": {"phosphoryl O of C₂H₄O₇P₂": 2, "H₂O": 2}, "the_ligands'_movable_protons_are_on": {"alcohol O": 1}, "free_energy_kJ_per_mol": 0}, {"form": "[Sn(C₂H₄O₇P₂)]²⁻", "spin": "singlet", "shape": "trigonal pyramidal", "donors": {"phosphoryl O of C₂H₄O₇P₂": 2, "alcohol O of C₂H₄O₇P₂": 1}, "the_ligands'_movable_protons_are_on": {"phosphoryl O": 1}, "free_energy_kJ_per_mol": 38}]}, "its_clusters_with_outer_waters": [{"hydrogen_bonds_given_to_the_outer_waters": 2, "hydrogen_bonds_taken_from_them": 10, "ωB97M-V_charge_on_them_e": -0.52, "B3LYP-D4_bonds_to_the_centre_Å": {"phosphoryl O of C₂H₄O₇P₂": [2.132, 2.16], "H₂O": [2.459, 2.534]}, "ωB97M-V_chemical_potential_less_that_with_no_outer_waters_kJ_per_mol": -55.6}], "the_first_cluster's_B3LYP-D4_atoms_Å": "Sn 0.000 0.000 0.000; O -0.212 1.999 0.711; P -0.169 3.388 0.011; O 1.205 3.615 -0.625; O -0.635 4.454 0.980; C -1.325 3.350 -1.478; C -2.222 4.592 -1.510; O -0.519 3.332 -2.673; P -2.353 1.821 -1.556; O -1.370 0.607 -1.557; O -3.093 1.843 -2.892; O -3.275 1.784 -0.338; H -1.606 5.502 -1.483; H -2.811 4.599 -2.439; H -2.912 4.615 -0.657; O -2.205 -0.121 1.244; O 1.696 1.038 -1.446; H -2.695 0.590 0.753; H 1.434 0.951 -2.401; H 0.399 3.501 -2.391; H -2.649 -0.959 0.964; H 1.678 2.006 -1.241; O -5.416 3.280 -3.038; H -6.093 2.596 -3.150; H -4.568 2.776 -2.976; O -3.527 -2.205 0.070; H -3.598 -3.140 0.310; H -3.161 -2.174 -0.854; O 1.890 6.050 -1.587; H 1.501 6.108 -2.472; H 1.649 5.142 -1.265; O -3.113 3.513 1.834; H -3.251 2.927 1.054; H -2.258 3.956 1.623; O -4.877 -0.270 -3.164; H -4.274 0.509 -3.175; H -5.208 -0.260 -2.236; O -2.597 -1.740 -2.447; H -2.085 -0.939 -2.193; H -3.432 -1.357 -2.802; O -1.624 0.579 -4.807; H -1.869 -0.351 -4.678; H -2.165 1.065 -4.132; O 0.367 2.032 4.088; H -0.588 1.844 3.909; H 0.434 2.055 5.054; O 1.029 0.754 -4.068; H 0.070 0.683 -4.308; H 1.446 -0.028 -4.459; O 0.123 7.041 0.413; H 0.751 6.854 -0.317; H -0.196 6.139 0.656; O -5.350 -0.060 -0.401; H -4.663 0.647 -0.367; H -4.860 -0.868 -0.144; O -2.279 1.497 3.536; H -2.243 0.774 2.874; H -2.600 2.265 3.002"}], "run_times": ["a search by a learned potential (OrbMol-v2, with a cheap continuum), with single points by B3LYP-D4 in C-PCM water in PySCF, 2 runs (3 to 19 atoms): 18 to 232 s each on 8 vCPUs (AMD EPYC).", "relaxation of the likeliest forms by B3LYP-D4 in C-PCM water, in PySCF, 3 runs (13 to 19 atoms): 118 to 466 s each on 8 vCPUs (AMD EPYC).", "a search by a learned potential (OrbMol-v2, with a cheap continuum), with single points and forces by B3LYP-D4 in C-PCM water in PySCF (19 atoms): 189 s on 8 vCPUs (AMD EPYC).", "relaxation of the likeliest forms by B3LYP-D4 in C-PCM water, in PySCF (3 atoms): 17 s on 4 vCPUs (AMD EPYC).", "vibrations by B3LYP-D4 in C-PCM water, in PySCF, 2 runs (3 to 13 atoms): 5 to 442 s each on 4 vCPUs (AMD EPYC).", "def2-TZVPD single points in PySCF, in four functionals in SMD water, and in ωB97M-V also in C-PCM and a vacuum, 10 runs (3 to 19 atoms): 11 to 962 s each on 4 vCPUs (AMD EPYC, Intel Xeon).", "vibrations by B3LYP-D4 in C-PCM water, in PySCF, 6 runs (15 to 22 atoms): 189 to 1,299 s each on 16 vCPUs (AMD EPYC, Intel Xeon).", "a search of outer waters by a learned potential (OrbMol-v2, with a cheap continuum), 12 runs (51 to 58 atoms): 580 to 2,023 s each on 32 vCPUs (AMD EPYC, Intel Xeon).", "relaxation with outer waters by B3LYP-D4 in C-PCM water, in PySCF, 11 runs (51 to 55 atoms): 406 to 1,481 s each on 16 vCPUs (AMD EPYC, Intel Xeon).", "def2-TZVPD single points in PySCF, in three functionals in SMD water, 7 runs (52 to 55 atoms): 682 to 1,086 s each on 16 vCPUs (AMD EPYC, Intel Xeon).", "vibrations with outer waters by B3LYP-D4 in C-PCM water, in PySCF, 19 runs (51 to 58 atoms): 1,207 to 4,547 s each on 32 vCPUs (AMD EPYC, Intel Xeon).", "a search by a learned potential (OrbMol-v2, with a cheap continuum), with single points by B3LYP-D4 in C-PCM water in PySCF (15 atoms): 89 s on 16 vCPUs (Intel Xeon).", "def2-TZVPD single points in PySCF, in three functionals in SMD water, 5 runs (51 to 58 atoms): 578 to 1,215 s each on 32 vCPUs (AMD EPYC, Intel Xeon).", "a search by a learned potential (OrbMol-v2, with a cheap continuum), with single points and forces by B3LYP-D4 in C-PCM water in PySCF (28 atoms): 912 s on 16 vCPUs (AMD EPYC).", "relaxation of the likeliest forms by B3LYP-D4 in C-PCM water, in PySCF (25 atoms): 964 s on 16 vCPUs (AMD EPYC).", "def2-TZVPD single points in PySCF, in four functionals in SMD water, and in ωB97M-V also in C-PCM and a vacuum (22 atoms): 504 s on 8 vCPUs (AMD EPYC).", "a search for forms with more bound waters by a learned potential (OrbMol-v2, with a cheap continuum), with single points by B3LYP-D4 in C-PCM water in PySCF (25 atoms): 83 s on 8 vCPUs (AMD EPYC).", "relaxation with outer waters by B3LYP-D4 in C-PCM water, in PySCF (58 atoms): 905 s on 32 vCPUs (AMD EPYC)."]}